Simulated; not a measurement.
{"formula": "Ba3ZnO", "space_group": "Pm-3m", "property": "magnetic moments under pressure", "method": {"name": "r²SCAN+rVV10, from cells of slightly less and more volume with the shape and atoms relaxed, at 0 K", "program": "dft", "known_error": "In our tests of r²SCAN on three strongly magnetic metals, the net moment's fall with pressure was within 12% of the measured one in two of them, but three times too small in YFe₂, and in 29 crystals whose d ln m/d ln V was 1 or more, another meta-GGA found no magnetic order in half, and typically differed by a factor of two in the rest."}, "notes": ["The remaining notes are on the crystal's structure and ground state.", "r²SCAN+rVV10 can give a metal moments that are too large, or that the real one lacks, and can choose the wrong order."], "caution": "The crystal's structure or ground state is in some doubt; see the notes after the results.", "structure": {"cell": {"a": 5.427}, "sites": [["Ba", "3c", 0, 0.5, 0.5], ["Zn", "1a", 0, 0, 0], ["O", "1b", 0.5, 0.5, 0.5]], "relaxed_in": "r²SCAN+rVV10", "starting_structure": "a calculated one from the Alexandria database"}, "values": {"log_moment_slope_with_log_volume": 0.52, "hydrostatic_bulk_modulus_GPa": 34.1}, "ground_state": {"method": "r²SCAN+rVV10", "program": "dft", "energy_above_hull_meV_per_atom": 52, "magnetic_order": "antiferromagnetic"}, "notes_on_the_results": {"notes": ["With 2% less and more volume (steps of 0.02 in ln V), and the shape and atoms relaxed, in the same magnetic order, the pressure changes by +0.71 and −0.65 GPa, which is a bulk modulus of 34.1 GPa.", "The integral of the spin density's size, which is 0.23 μB per atom, changes by −1.15% when squeezed and by +0.92% when stretched, so d ln m/d ln V is 0.52.", "The remaining notes are on the crystal's structure and ground state.", "In its magnetic order, a distortion strains the crystal by up to 1.1%, which is averaged out in the structure that is given."]}, "run_times": {"this_property": ["r²SCAN+rVV10 relaxation in a fixed cell, 5 runs (10 atoms, 294 k-points, spin-polarised, 1 step): 16 to 22 s each on 16 vCPUs (AMD EPYC), summing to 92 s."]}}